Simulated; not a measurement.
{"material": "amorphous SiO₂/largely crystalline HfO₂ with an oxide layer of 75% V and 25% Dy", "family": "dipole layers between amorphous silica and largely crystalline hafnia", "design": {"dopant": "V", "codopant": "Dy", "share": 25}, "added_cations_1e14_per_cm2": {"Dy": 1.81, "V": 5.44}, "method": "Learned potentials made this structure. NEP89 quenched the two films, and PET-MAD relaxed them, and then, with every mass set to 25 u, melted the middle of the stack at 5000 K, held it at 3200 K for 4.5 ps, cooled it to 1400 K in 9 ps and then to 100 K, and relaxed it. r²SCAN in our DFT code at 500 eV (PAW, Γ point, dipole correction) then relaxed it for up to 12 steps, towards 0.12 eV/Å. Atoms tagged 0 stayed where the potentials put them, and those tagged 2 moved as one body. The undoped stacks' and crystalline oxides' values were calculated beforehand in our DFT code, with the same PAW files. A threshold shift is the vacuum step of a blank, which is the same stack with a layer of HfO₂, less this stack's. The learned potential is poor for open 4f shells, so it melted Y in place of Dy, and only the DFT relaxation tells the two apart. There Dy is trivalent, with its 4f electrons held in the core, so their levels are left out of the gap.", "check_against_measurements": "This method missed its check: for six elements, differences between mean shifts were 0.32 V off, where 0.25 was allowed and predicting no change gives 0.44. That supports a large change's direction, and not its size. The other quantities are unchecked. Measured with Dy alone, in other stacks: about −0.25 V from a 1 nm cap, of which an unknown share reached the interface (Van Elshocht et al., Journal of Vacuum Science and Technology B 27, 209, 2009). No measured shift was compared for V.", "limits": "There is no silicon channel, gate metal or fixed charge, and the layer was put at the interface by hand. The potentials have no explicit long-range electrostatics. PET-MAD's energies favour large dipoles more than r²SCAN's do, so it probably exaggerates differences between layers. The slab's free faces can set its gap. The melt's height is fixed by an assumed volume for each oxide, which the added thickness mostly repeats.", "note": "This is one small glass. Its step scatters from glass to glass by 0.6 to 1.2 V, depending on the layer, so only the mean of many is a prediction. A state's shares are as our DFT code divides it among the atoms, and another division would give other shares.", "caution": "Some of these results are doubtful; see the notes after them.", "zero_of_the_shifts": "The blank only adds HfO₂ to HfO₂, which should shift nothing, yet its vacuum step lies 0.26 ± 0.05 V from that of the stack with no layer, for an unknown cause. So the zero of these shifts is unsure by about that much, and those from the blank were mostly more negative than the measured ones. This layer's mean shift is negative from the blank and positive from the stack with no layer, so the calculation doesn't show which way it moves a threshold.", "threshold_shift_of_all_cells_V": {"mean": -0.246, "standard_error": 0.07, "cells": 124, "mean_from_the_stack_with_no_layer": 0.017}, "r2SCAN": {"vacuum_step_hafnia_less_silica_eV": -1.25, "slab_gap_eV": 1.806, "highest_filled_state_shares": {"O": 0.95, "Si": 0.0, "Hf": 0.05, "V": 0.0, "Dy": 0.0}, "lowest_empty_state_shares": {"O": 0.26, "Si": 0.01, "Hf": 0.0, "V": 0.72, "Dy": 0.0}, "threshold_shift_V": 0.483, "largest_force_left_eV_per_angstrom": 0.12, "dopants": {"Dy": {"effective_coordination_number": 5.48, "oxygen_bond_angstrom": 2.262, "share_of_its_oxygens_on_Si": 0.44, "share_of_its_oxygens_on_Hf": 0.33}, "V": {"effective_coordination_number": 3.91, "oxygen_bond_angstrom": 1.717, "share_of_its_oxygens_on_Si": 0.24, "share_of_its_oxygens_on_Hf": 0.38}}, "Si_O_Si_bridges": 44, "oxygens_on_one_Si": 9, "O_O_bonds": 0}, "structure_from_the_learned_potentials": {"cell_angstrom": [10.5, 10.5, 30.0], "elements": "O Si Si O O Si Si O O Si O O O O O O Si Si O O O O O Si O O O O O Si O O Si Si Si O O O O O Si O Si O O Si O Si O O O O O O Si Si Si O Si O Si O O O O O Si Si Si O O O O O Hf O O O O O Hf O Hf O Hf O O O O Hf O O O O O Hf O Hf Hf O Hf O O Hf Hf O O O O Hf O O Hf O O Hf Hf O Hf Hf O Hf Hf O O O Hf O O O O Hf O Hf O O Hf Hf O O O O O O O V O O O Dy O O O V O Dy O O O V O V O V O O V O O O", "tags": "10001001011011011111001100001111101001110010110010011001110010110010011122221221212122121122222112222121121211221221121211111121211221122211111111111111111111111111111111", "positions_angstrom": [[0.211, 4.237, 10.203], [0.858, 0.258, 6.661], [0.683, 7.931, 6.313], [0.767, 7.976, 7.943], [2.241, 1.602, 15.951], [5.648, 7.048, 6.568], [1.409, 3.101, 6.726], [4.717, 5.737, 12.813], [6.904, 7.275, 5.516], [4.74, 1.017, 13.147], [1.661, 1.214, 13.337], [8.52, 2.298, 8.189], [4.682, 6.541, 19.812], [5.738, 0.134, 12.207], [2.857, 6.079, 8.033], [3.808, 0.121, 14.194], [0.978, 4.035, 13.936], [2.308, 0.595, 14.708], [9.12, 7.661, 11.283], [2.002, 9.055, 10.237], [10.346, 3.455, 6.468], [1.143, 9.414, 5.779], [5.272, 2.219, 14.125], [9.33, 9.242, 11.188], [4.306, 6.373, 5.912], [8.108, 4.556, 6.967], [7.948, 8.412, 7.6], [8.141, 2.042, 5.716], [8.047, 10.162, 11.369], [7.671, 2.603, 9.561], [8.696, 5.168, 11.713], [2.209, 6.574, 10.554], [5.092, 6.616, 11.53], [8.178, 8.204, 5.979], [6.596, 0.069, 10.815], [1.36, 10.481, 8.184], [1.685, 6.778, 5.785], [1.543, 2.072, 10.797], [6.275, 9.486, 9.611], [0.738, 5.646, 13.578], [8.206, 0.493, 6.269], [6.148, 6.028, 7.716], [9.648, 3.898, 11.412], [6.993, 0.261, 7.364], [2.345, 3.631, 12.912], [2.609, 7.966, 11.273], [1.627, 2.932, 8.313], [8.802, 3.104, 6.792], [10.009, 9.542, 9.769], [5.395, 8.51, 7.297], [6.852, 3.969, 9.218], [8.689, 2.73, 10.816], [4.706, 5.974, 10.068], [9.749, 0.4, 6.783], [2.838, 5.842, 6.439], [1.525, 3.368, 9.828], [8.138, 6.44, 10.9], [6.683, 6.894, 11.424], [6.639, 9.308, 8.032], [1.596, 1.596, 6.093], [2.304, 2.154, 12.205], [2.412, 4.269, 6.153], [4.213, 8.027, 11.516], [6.608, 1.487, 10.037], [9.667, 7.594, 5.79], [8.064, 9.692, 5.274], [3.191, 5.706, 9.594], [0.899, 9.18, 9.034], [7.376, 5.182, 8.284], [8.23, 6.128, 9.299], [10.403, 3.44, 12.746], [2.897, 4.184, 10.01], [4.584, 6.516, 22.914], [4.254, 8.265, 24.725], [3.106, 10.016, 24.299], [7.063, 4.766, 24.679], [1.986, 7.064, 15.562], [9.507, 8.268, 24.722], [7.106, 10.019, 22.72], [8.944, 10.248, 19.864], [0.442, 1.266, 23.193], [0.868, 2.806, 18.846], [5.699, 4.765, 23.201], [10.098, 6.411, 18.875], [3.109, 3.015, 24.297], [1.811, 4.771, 24.675], [3.519, 0.838, 20.249], [7.112, 6.51, 22.718], [10.415, 3.418, 15.153], [7.138, 9.78, 20.62], [4.582, 3.016, 22.906], [4.58, 10.018, 22.915], [9.833, 6.519, 22.91], [1.81, 1.266, 24.665], [9.506, 4.771, 24.726], [2.09, 9.891, 20.661], [3.368, 8.533, 21.207], [8.362, 6.516, 24.302], [5.697, 1.268, 23.204], [9.504, 1.262, 24.721], [8.36, 3.017, 24.308], [0.579, 4.464, 20.89], [1.856, 3.02, 22.713], [2.037, 3.05, 20.551], [6.727, 6.476, 20.455], [7.112, 3.016, 22.721], [6.256, 1.273, 21.057], [9.832, 3.02, 22.917], [0.855, 1.248, 21.015], [10.219, 1.12, 19.147], [9.826, 10.016, 22.904], [7.065, 8.266, 24.671], [9.882, 4.437, 19.19], [1.856, 10.013, 22.712], [1.861, 6.515, 22.713], [7.168, 3.112, 20.597], [4.505, 4.639, 18.975], [4.251, 1.27, 24.725], [10.019, 8.362, 19.412], [3.108, 6.515, 24.3], [5.839, 4.621, 21.03], [1.348, 6.521, 17.506], [2.888, 6.743, 20.71], [8.033, 8.833, 17.682], [3.239, 4.673, 20.687], [10.446, 8.198, 17.166], [0.447, 4.77, 23.198], [1.898, 7.492, 19.154], [1.813, 8.268, 24.67], [1.944, 8.028, 12.762], [0.536, 8.434, 21.124], [8.36, 10.015, 24.301], [7.063, 1.27, 24.68], [2.245, 3.391, 17.052], [0.616, 4.7, 17.393], [4.253, 4.762, 24.72], [0.446, 8.269, 23.194], [5.695, 8.267, 23.201], [8.473, 4.167, 17.499], [5.911, 2.772, 18.908], [8.205, 4.955, 20.289], [4.503, 0.959, 17.574], [9.781, 1.013, 14.271], [5.975, 8.261, 21.183], [8.182, 7.89, 20.18], [9.461, 2.067, 15.652], [1.242, 9.839, 14.946], [7.834, 2.193, 15.56], [0.91, 9.991, 18.996], [4.215, 4.295, 14.287], [6.443, 4.542, 15.738], [5.884, 10.221, 19.13], [10.151, 7.87, 14.445], [8.874, 8.275, 16.442], [6.379, 5.64, 18.301], [5.806, 2.276, 16.353], [2.158, 4.283, 15.151], [3.302, 2.96, 18.883], [4.238, 3.657, 16.533], [4.894, 1.132, 19.174], [3.013, 5.403, 17.859], [1.161, 7.203, 14.101], [8.895, 2.547, 19.782], [7.377, 5.279, 16.907], [3.838, 1.729, 11.997], [9.868, 1.316, 17.125], [10.131, 9.835, 14.196], [8.662, 9.56, 15.205], [10.242, 9.653, 12.489], [8.18, 6.677, 16.15]]}, "structure_after_r2SCAN": {"cell_angstrom": [10.5, 10.5, 30.0], "elements": "O Si Si O O Si Si O O Si O O O O O O Si Si O O O O O Si O O O O O Si O O Si Si Si O O O O O Si O Si O O Si O Si O O O O O O Si Si Si O Si O Si O O O O O Si Si Si O O O O O Hf O O O O O Hf O Hf O Hf O O O O Hf O O O O O Hf O Hf Hf O Hf O O Hf Hf O O O O Hf O O Hf O O Hf Hf O Hf Hf O Hf Hf O O O Hf O O O O Hf O Hf O O Hf Hf O O O O O O O V O O O Dy O O O V O Dy O O O V O V O V O O V O O O", "tags": "10001001011011011111001100001111101001110010110010011001110010110010011122221221212122121122222112222121121211221221121211111121211221122211111111111111111111111111111111", "positions_angstrom": [[0.235, 4.263, 10.193], [0.858, 0.258, 6.661], [0.683, 7.931, 6.313], [0.767, 7.976, 7.943], [2.317, 1.538, 15.782], [5.648, 7.048, 6.568], [1.409, 3.101, 6.726], [4.748, 5.758, 12.729], [6.904, 7.275, 5.516], [4.737, 0.915, 13.048], [1.692, 1.042, 13.205], [8.52, 2.298, 8.189], [4.749, 6.293, 19.5], [5.8, 0.053, 12.188], [2.857, 6.079, 8.033], [3.842, -0.006, 14.091], [1.094, 3.983, 13.85], [2.35, 0.48, 14.593], [9.171, 7.647, 11.229], [2.002, 9.053, 10.227], [10.346, 3.455, 6.468], [1.143, 9.414, 5.779], [5.213, 2.163, 13.984], [9.358, 9.225, 11.131], [4.306, 6.373, 5.912], [8.108, 4.556, 6.967], [7.948, 8.412, 7.6], [8.141, 2.042, 5.716], [8.091, 10.149, 11.354], [7.681, 2.608, 9.561], [8.717, 5.171, 11.71], [2.254, 6.564, 10.548], [5.137, 6.631, 11.45], [8.178, 8.204, 5.979], [6.64, 0.045, 10.798], [1.36, 10.481, 8.184], [1.685, 6.778, 5.785], [1.515, 2.042, 10.737], [6.303, 9.467, 9.608], [0.897, 5.598, 13.444], [8.206, 0.493, 6.269], [6.148, 6.028, 7.716], [9.672, 3.907, 11.394], [6.993, 0.261, 7.364], [2.426, 3.467, 12.865], [2.669, 7.971, 11.223], [1.627, 2.932, 8.313], [8.802, 3.104, 6.792], [9.989, 9.552, 9.704], [5.395, 8.51, 7.297], [6.852, 3.969, 9.218], [8.709, 2.747, 10.801], [4.736, 5.957, 10.009], [9.749, 0.4, 6.783], [2.838, 5.842, 6.439], [1.531, 3.372, 9.819], [8.182, 6.432, 10.868], [6.725, 6.909, 11.353], [6.639, 9.308, 8.032], [1.596, 1.596, 6.093], [2.328, 2.019, 12.111], [2.412, 4.269, 6.153], [4.278, 8.049, 11.407], [6.64, 1.476, 10.046], [9.667, 7.594, 5.79], [8.064, 9.692, 5.274], [3.212, 5.685, 9.577], [0.899, 9.18, 9.034], [7.376, 5.182, 8.284], [8.276, 6.103, 9.274], [10.448, 3.437, 12.706], [2.916, 4.166, 10.01], [4.595, 6.254, 22.589], [4.265, 8.003, 24.4], [3.116, 9.753, 23.974], [7.074, 4.504, 24.354], [2.074, 7.032, 15.469], [9.518, 8.006, 24.397], [7.116, 9.757, 22.394], [8.88, 10.092, 19.562], [0.453, 1.004, 22.867], [0.907, 2.611, 18.535], [5.709, 4.503, 22.875], [10.236, 6.26, 18.761], [3.119, 2.753, 23.971], [1.822, 4.509, 24.35], [3.498, 0.518, 19.897], [7.122, 6.248, 22.392], [10.634, 3.282, 15.082], [7.082, 9.556, 20.298], [4.592, 2.754, 22.581], [4.591, 9.756, 22.589], [9.844, 6.257, 22.584], [1.82, 1.004, 24.34], [9.517, 4.509, 24.4], [2.102, 9.524, 20.308], [3.364, 8.223, 21.047], [8.372, 6.254, 23.977], [5.708, 1.006, 22.879], [9.515, 0.999, 24.395], [8.371, 2.755, 23.982], [0.608, 4.22, 20.605], [1.867, 2.758, 22.388], [2.076, 2.804, 20.27], [6.743, 6.248, 20.153], [7.123, 2.754, 22.396], [6.217, 1.036, 20.721], [9.843, 2.758, 22.592], [0.88, 0.994, 20.69], [10.233, 0.929, 18.896], [9.837, 9.754, 22.579], [7.076, 8.003, 24.346], [9.928, 4.267, 18.929], [1.867, 9.751, 22.387], [1.872, 6.253, 22.387], [7.191, 2.864, 20.285], [4.58, 4.372, 18.687], [4.262, 1.008, 24.4], [9.943, 8.223, 19.114], [3.119, 6.253, 23.975], [5.857, 4.355, 20.684], [1.4, 6.423, 17.359], [2.972, 6.468, 20.403], [7.941, 8.689, 17.31], [3.282, 4.403, 20.452], [10.367, 7.979, 16.948], [0.458, 4.508, 22.873], [2.07, 7.497, 18.912], [1.824, 8.006, 24.344], [2.063, 8.057, 12.731], [0.473, 8.228, 20.801], [8.371, 9.753, 23.976], [7.073, 1.008, 24.355], [2.248, 3.288, 16.873], [0.621, 4.616, 17.177], [4.264, 4.499, 24.394], [0.457, 8.007, 22.869], [5.705, 8.005, 22.875], [8.534, 3.982, 17.112], [5.981, 2.507, 18.576], [8.205, 4.746, 19.948], [4.527, 0.766, 17.235], [9.864, 0.968, 14.141], [5.964, 8.02, 20.869], [8.11, 7.702, 19.78], [9.439, 2.061, 15.462], [1.277, 9.756, 14.904], [7.838, 2.181, 15.143], [0.848, 9.789, 18.655], [4.324, 4.263, 14.184], [6.449, 4.394, 15.4], [5.829, 9.96, 18.802], [10.232, 7.793, 14.294], [8.846, 8.109, 16.127], [6.43, 5.409, 17.958], [5.875, 2.161, 16.171], [2.29, 4.298, 15.048], [3.369, 2.688, 18.642], [4.34, 3.602, 16.465], [4.872, 0.882, 18.849], [2.962, 5.208, 17.801], [1.265, 7.157, 14.002], [8.944, 2.385, 19.513], [7.412, 5.106, 16.562], [3.834, 1.534, 11.844], [9.687, 1.206, 16.896], [10.192, 9.791, 14.075], [8.68, 9.456, 14.921], [10.342, 9.624, 12.371], [8.183, 6.508, 15.806]]}, "notes_on_the_results": {"known_limit": "Where our DFT code holds a lanthanide's 4f shell in the core, it uses pslibrary's PAW files with an added f projector. That projector was set by agreement with VASP, so a repeat in VASP isn't wholly independent. "}, "run_times": ["melt and quench of 2 cells with the learned potential PET-MAD, 64 runs (170 atoms): 2,067 to 5,485 s each on 4 vCPUs (AMD EPYC, Intel Xeon).", "r²SCAN relaxation in our DFT code, 127 runs (170 atoms): 118 to 1,572 s each on 16 vCPUs (AMD EPYC, Intel Xeon).", "HSE06 single point in our DFT code, 4 runs (170 atoms): 917 to 1,765 s each on 16 vCPUs (AMD EPYC, Intel Xeon)."]}